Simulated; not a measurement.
{"formula": "EuNiH3", "space_group": "Pm-3m", "property": "orbital make-up of the electronic states", "method": {"name": "r²SCAN, with Löwdin's projections of the states", "program": "our DFT code", "known_error": "In our tests on 61 crystals, our DFT code and VASP agreed within 0.05 eV on a centre and 1 point on a share nine times in ten, but another choice of orbitals often changes a share by 10 to 60% of itself, and typically moves a centre by 0.1 eV, or by 0.3 for an early metal's d and 0.7 for a metal's p."}, "notes": ["Our DFT code projects the states on free atoms' orbitals, made orthogonal by Löwdin's method, and our own script averages over energy, so counts and shares are approximate.", "A shell's centre is the mean energy of the middle 80% of its filled states, over all its element's atoms, and its marks are the means around their 10% and 90% points. Its count includes its share of the bonds, so a formally empty shell has one too.", "Energies are from the Fermi level, and states are counted down to −12 eV, or −17 for Eu 5d. A shell may have gaps between its marks, so its centre is a mean and needn't be a level. Weight in a distant band can pull a mark far out, and the centre too.", "Densities of states are of both spins, and are converged to about 5%, except beside narrow peaks and in dips. Those at the Fermi level are averaged over about 0.1 eV, so beside a steep edge they take in its tail.", "The rest of the states lies in shells that aren't named, such as most elements' outer s, or in no orbital, as between the atoms. Most metals' empty p shells aren't projected on, so their neighbours' counts and shares take in part of that weight.", "The d shell of Eu is wide enough to take in part of the neighbours' states, so its weight in the filled states and at the Fermi level can be too high.", "These states are calculated without spin–orbit coupling, which would split Eu 4f.", "The remaining notes are on the crystal's structure and ground state.", "r²SCAN puts Eu's filled 4f levels too high, which narrows the gap of a compound of divalent Eu or closes it, and its volume can be 5% too small.", "r²SCAN can choose the wrong magnetic order in a metal."], "structure": {"cell": {"a": 3.606}, "sites": [["Eu", "1a", 0, 0, 0], ["Ni", "1b", 0.5, 0.5, 0.5], ["H", "3c", 0, 0.5, 0.5]], "relaxed_in": "r²SCAN", "starting_structure": "a calculated one from the Open Quantum Materials Database"}, "values": {"filled_shells": {"Eu 5d": {"electrons_per_atom": 1.7, "centre_eV": -4.75, "lower_mark_eV": -7.5, "upper_mark_eV": -0.7}, "Eu 4f": {"electrons_per_atom": 6.9, "centre_eV": -0.24, "lower_mark_eV": -0.4, "upper_mark_eV": -0.1}, "Ni 3d": {"electrons_per_atom": 8.9, "centre_eV": -1.99, "lower_mark_eV": -3.9, "upper_mark_eV": -1.0}, "H 1s": {"electrons_per_atom": 1.1, "centre_eV": -5.97, "lower_mark_eV": -7.9, "upper_mark_eV": -4.2}}, "states_at_the_fermi_level_per_eV_per_atom": 0.43, "mean_states_per_eV_per_atom_in_ranges_from_the_fermi_level": {"−1.5 to 0 eV": 1.23, "−0.3 to 0 eV": 3.68, "0 to 0.3 eV": 0.25, "0 to 1.5 eV": 0.16}, "shares_at_the_fermi_level_percent": {"Eu 4f": 67, "Ni 3d": 17, "Eu 5d": 10, "H 1s": 5, "the rest": 2}, "states_at_the_fermi_level_per_eV_per_atom_of_its_element": {"Eu 5d": 0.21, "Eu 4f": 1.44, "Ni 3d": 0.37, "H 1s": 0.033}}, "ground_state": {"method": "r²SCAN", "program": "our DFT code", "energy_above_hull_meV_per_atom": 20, "magnetic_order": "ferromagnetic"}, "notes_on_the_results": {"notes": ["Within 1.5 eV of the Fermi level the density of states, per eV and atom and averaged over about 0.1 eV, is highest (5.01) at −0.25 eV. It stays above half of that from −0.38 to −0.08 eV. Within 1.5 eV of the Fermi level it is lowest (0.081) at +0.80 eV."]}, "run_times": {"this_property": ["Our DFT code, r²SCAN single point with density of states, 2 runs (5 atoms, 18×18×18 k-mesh for the density of states, spin-polarised): 28 s (10×10×10 k-mesh) and 44 s (15×15×15 k-mesh) on 4 vCPUs."]}}